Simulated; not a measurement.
{"formula": "InSb3Se6", "space_group": "P2_1/m", "property": "refractive index and optical absorption", "method": {"name": "r²SCAN+rVV10 by independent particles, moved to HSE06's gap, without excitons, local fields, phonons or spin–orbit coupling", "program": "dft", "known_error": "In our tests on 54 crystals with direct gaps over 1.2 eV, it missed the refractive index measured below the gap by 3% on average, while Abbe numbers were about a quarter too high, and absorption near the edge was often only half the measured."}, "notes": ["Local fields would lower the index and the absorption most for light polarised perpendicular to its chains. If p, d or f levels of Sb form a band edge, spin–orbit coupling mixes them, which can brighten a weak or forbidden transition, though not one that parity forbids, and can shrink the spread between polarisations.", "Coordinates of k are in the reciprocal axes of the conventional cell."], "caution": "Some of these results are doubtful; see the notes after them.", "structure": {"cell": {"a": 9.44, "b": 3.988, "c": 14.643, "beta": 89.5}, "sites": [["In", "2e", 0.1462, 0.25, 0.4466], ["Sb", "2e", 0.3278, 0.25, 0.9621], ["Sb", "2e", 0.5105, 0.25, 0.6373], ["Sb", "2e", 0.9738, 0.25, 0.2013], ["Se", "2e", 0.0237, 0.25, 0.6136], ["Se", "2e", -0.038, 0.25, -0.0893], ["Se", "2e", 0.3213, 0.25, 0.2976], ["Se", "2e", 0.5911, 0.25, 0.9097], ["Se", "2e", 0.6615, 0.25, 0.4854], ["Se", "2e", 0.6984, 0.25, 0.1831]], "relaxed_in": "r²SCAN+rVV10", "starting_structure": "a calculated one from the Alexandria database"}, "values": {"refractive_index_at_long_wavelengths": 3.59, "electronic_permittivity": 12.9, "refractive_index_at_589_nm": 4.3, "refractive_index_at_589_nm_by_polarisation": {"at 42° from c": 3.86, "at 41° from a": 4.34, "along b": 4.67}, "birefringence_at_long_wavelengths": 0.449, "birefringence_at_589_nm": 0.806, "abbe_number": null, "onset_of_direct_absorption_at_1_per_μm_eV": 0.68, "onset_above_band_gap_eV": 0.04, "onset_of_direct_absorption_at_10_per_μm_eV": 1.99, "direct_absorption_at_589_nm_per_μm": 15, "efficiency_of_an_ideal_solar_cell_0.5_μm_thick_by_direct_absorption_percent": 18.8}, "ground_state": {"method": "r²SCAN+rVV10", "program": "dft", "energy_above_hull_meV_per_atom": 12, "magnetic_order": "none"}, "notes_on_the_results": {"notes": ["Every transition is moved up by 0.27 eV, which makes the least direct gap 0.64 eV, as in HSE06. That is also its band gap.", "The transition across r²SCAN+rVV10's least direct gap, at the zone-boundary point k = (0.5, 0, 0), is weak: its Kane energy 2|p|²/m is 0.64 eV, as a mean over polarisations. The first transition at that point whose mean Kane energy is 1 eV or more lies 0.96 eV higher.", "Some polarisation reaches 1 per μm at 0.65 eV, and at 1.41 eV all of them do, a spread of 0.76 eV. The first polarisation lies nearly perpendicular to the ab plane and the last along a, 85° apart.", "Up to 8 eV, the mean ε₂, smoothed, has peaks of 1.4 at 1.0 eV and 20 at 3.3 eV.", "Light of 589 nm lies above the direct gap, so the index there is the real part of a complex one, which we haven't tested and which can change fast with the wavelength. The mean index rises by 0.2558 from 656 to 486 nm, for an Abbe number of 12.9, which doesn't count, since the crystal absorbs at or near those wavelengths.", "Sunlight (AM1.5G) offers 61.1 mA/cm² above the band gap of 0.64 eV, of which a film 500 nm thick on a mirror, with no reflection at its front, absorbs 55.4. With only the radiative loss of a perfect absorber with that gap, a film's efficiency would be 18.8%.", "The onsets share the error of HSE06's gap. In our tests on 27 semiconductors to which it gave under 1 eV, HSE06 missed the measured gap by 0.2 eV on average.", "The remaining notes are on the crystal's structure and ground state.", "The crystal's relaxation moved far from the starting structure.", "The ground state's band edges weren't searched for again with spin–orbit coupling, so its gap with that may be too wide.", "In r²SCAN+rVV10, a gap as narrow as this crystal's is often half the real one, or less."]}, "run_times": {"this_property": ["HSE06 single point with band energies (20 atoms, 30 k-points, bands at 4 k-points): 40 s on 32 vCPUs (AMD EPYC).", "r²SCAN+rVV10 single point with independent-particle optics, 2 runs (20 atoms, 60 k-points): 30 s (1 k-point for the optics, 26 empty bands) and 23 min (98 empty bands) on 16 vCPUs (AMD EPYC).", "Together these used 6.6 vCPU-hours."]}}